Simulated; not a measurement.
{"formula": "K2U3N6", "space_group": "C2/m", "property": "effective masses", "method": {"name": "r²SCAN without spin–orbit coupling or phonons, as the bare bands' conductivity masses, averaged over each edge's carriers at 300 K", "program": "The DFT code and BoltzTraP2 26.3.1"}, "notes": ["A carrier's mass is the harmonic mean over directions.", "The distance to the next band is the least at one k-point, among the states within 0.1 eV of the edge.", "The moments are held in their order, which a real crystal may have lost at 300 K. Another order, even of nearly the same energy, can halve or double a heavy mass.", "Values are capped at 50 mₑ. A heavier mass is only rough, and the interpolation's noise can make it far too light.", "In reality an actinide's 5f bands are much changed by spin–orbit coupling and by correlation, which are left out, so the figures for any edge that is made of them are only a rough guide.", "Coordinates of k are in the reciprocal axes of the conventional cell.", "The remaining notes are on the crystal's structure and ground state.", "A partly filled 5f shell has several states in r²SCAN, and a calculation can end in one that is up to 0.1 eV per atom above the lowest, with another gap and another ranking of the magnetic orders. In our tests against measurement, r²SCAN bound U₂N₃ too strongly, by 0.12 to 0.15 eV per atom, though it had UN's formation energy right.", "The ground state's moments on uranium are the spins alone, without the orbital moments that spin–orbit coupling brings. The real moments on uranium, and their order, may be quite different, or they may vanish.", "r²SCAN puts the filled 5f levels of uranium too high and the empty ones too low, so the real gap may be much wider than r²SCAN's.", "The ground state's two gaps alone don't show whether spin–orbit coupling has inverted the bands.", "With spin–orbit coupling a gap in r²SCAN is usually too narrow, unless the bands are inverted, so it needn't be nearer the real one than the gap without.", "r²SCAN can choose the wrong magnetic order, or give one to a crystal that really has none."], "caution": "Some of these results are doubtful; see the notes after them.", "values": {"electron_mass_mₑ": 34, "electron_masses_by_direction_mₑ": {"at 9° from a": 18, "at 9° from the normal to the ab plane": "over 50", "along b": "over 50"}, "electron_density_of_states_mass_mₑ": 23, "effective_density_of_conduction_states_at_300_K_per_cm3": 2.7e+21, "conduction_bottom_at": "near k = (0.56, 0.04, −0.6)", "distance_to_the_next_conduction_band_of_its_spin_eV": 0.07, "hole_mass_mₑ": 32, "hole_masses_by_direction_mₑ": {"at 7° from c": 22, "at 7° from the normal to the bc plane": 31, "along b": "over 50"}, "hole_density_of_states_mass_mₑ": 28, "effective_density_of_valence_states_at_300_K_per_cm3": 3.6e+21, "valence_top_at": "zone-boundary point k = (0, 1, 0)", "distance_to_the_next_valence_band_of_its_spin_eV": 1.22}, "structure": {"cell": {"a": 6.07, "b": 10.587, "c": 6.747, "beta": 106.88}, "sites": [["K", "4g", 0, 0.1666, 0], ["U", "2c", 0, 0, 0.5], ["U", "4h", 0, 0.333, 0.5], ["N", "4i", 0.2655, 0, 0.352], ["N", "8j", 0.2108, 0.1674, 0.6504]], "relaxed_in": "r²SCAN", "starting_structure": "a calculated one from the Alexandria database"}, "ground_state": {"method": "r²SCAN", "program": "dft", "energy_above_hull_meV_per_atom": 47, "magnetic_order": "antiferromagnetic"}, "notes_on_the_results": {"notes": ["Electrons, whose edge lies at a point near k = (0.56, 0.04, −0.6): 17.5 mₑ at 9° from a, 59 at 9° from the normal to the ab plane and 64 along b, with a harmonic mean of 33.5. Their density-of-states mass, with all bands and valleys, is 22.8 mₑ. At the edge's own wavevector, the next band of its spin lies 0.30 eV higher. Among the states within 0.1 eV of the edge, that vertical distance falls to about 0.07 eV.", "Holes, whose edge lies at the zone-boundary point k = (0, 1, 0): 22.2 mₑ at 7° from c, 31.2 at 7° from the normal to the bc plane and 56 along b, with a harmonic mean of 31.6. Their density-of-states mass, with all bands and valleys, is 27.6 mₑ. At the edge's own wavevector, the next band of its spin lies 1.22 eV lower. Among the states within 0.1 eV of the edge, that vertical distance is no smaller.", "HSE06 puts the conduction bottom at zone-boundary point k = (0, 0, 0.5), so the electrons' masses may differ from these.", "The gap of these bands, 0.67 eV, is well under HSE06's, 2.59, so their edges may be other states than the real ones, or have other shapes."], "on_the_method": {"known_error": "We have no test on magnets or on bands as narrow as its electrons' and holes', whose masses depend strongly on the functional, and whose real carriers often hop as small polarons."}}, "run_times": {"this_property": ["r²SCAN single point with band energies, 5 runs (11 atoms, 192 k-points, spin-polarised): from 16 s (bands at 88 k-points) to 58 s (bands at 320 k-points) on 16 vCPUs, summing to 2.7 min.", "BoltzTraP2, band interpolation and Boltzmann transport (11 atoms, 12 bands, 174 irreducible k-points): 7 s on 4 vCPUs (Intel Xeon).", "Together these used 44 vCPU-minutes."]}}